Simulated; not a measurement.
{"formula": "MgTaPt6", "space_group": "P4/mmm", "property": "Bader charges", "method": {"name": "r²SCAN, with Bader's analysis of the density", "program": "our DFT code", "known_error": "In our tests on over 100 crystals, our DFT code's and VASP's mean charges of an element differed by 0.01 e in the median, and by about 0.3 e at most, in perchlorates, where our DFT code's match a calculation with all the electrons."}, "notes": ["Sites are numbered by element in the order of the structure's list, and are given only where an element's atoms differ by 0.05 e or more.", "A Bader charge is not an oxidation state: in a salt it's usually smaller, and in an alloy it also counts how the atoms share the space.", "Our own script averages the atoms' charges, and gives any maximum of the density on a bond between two like atoms of a non-metal or metalloid to those atoms.", "Electrons between the atoms, as in an electride, count as an atom's unless the density has a maximum there.", "The values leave out spin–orbit coupling."], "structure": {"cell": {"a": 3.959, "c": 7.852}, "sites": [["Mg", "1a", 0, 0, 0], ["Ta", "1b", 0, 0, 0.5], ["Pt", "1c", 0.5, 0.5, 0], ["Pt", "1d", 0.5, 0.5, 0.5], ["Pt", "4i", 0, 0.5, 0.2551]], "relaxed_in": "r²SCAN", "starting_structure": "a calculated one from the Alexandria database"}, "values": {"mean_charges_e": {"Mg": 1.65, "Ta": 1.89, "Pt": -0.59}, "charges_of_unlike_sites_e": {"Pt1": -0.63, "Pt2": -0.55, "Pt3": -0.59}, "mean_basin_volumes_Å3": {"Mg": 5.1, "Ta": 11.4, "Pt": 17.8}}, "ground_state": {"method": "r²SCAN", "program": "our DFT code", "energy_above_hull_meV_per_atom": 0, "magnetic_order": "none"}, "run_times": {"this_property": ["Our DFT code, r²SCAN single point with Bader charges (8 atoms, 810 k-points): 26 s on 4 vCPUs (AMD EPYC)."]}}